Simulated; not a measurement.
{"formula": "IrPt5", "space_group": "C2/m", "property": "orbital make-up of the electronic states", "method": {"name": "r²SCAN, with Löwdin's projections of the states", "program": "our DFT code", "known_error": "In our tests on 61 crystals, our DFT code and VASP agreed within 0.05 eV on a centre and 1 point on a share nine times in ten, but another choice of orbitals often changes a share by 10 to 60% of itself, and typically moves a centre by 0.1 eV, or by 0.3 for an early metal's d and 0.7 for a metal's p."}, "notes": ["Our DFT code projects the states on free atoms' orbitals, made orthogonal by Löwdin's method, and our own script averages over energy, so counts and shares are approximate.", "A shell's centre is the mean energy of the middle 80% of its filled states, over all its element's atoms, and its marks are the means around their 10% and 90% points. Its count includes its share of the bonds, so a formally empty shell has one too.", "Energies are from the Fermi level, and states are counted down to −12 eV. A shell may have gaps between its marks, so its centre is a mean and needn't be a level. Weight in a distant band can pull a mark far out, and the centre too.", "Densities of states are of both spins, and are converged to about 5%, except beside narrow peaks and in dips. Those at the Fermi level are averaged over about 0.1 eV, so beside a steep edge they take in its tail.", "The rest of the states lies in shells that aren't named, such as most elements' outer s, or in no orbital, as between the atoms. Most metals' empty p shells aren't projected on, so their neighbours' counts and shares take in part of that weight.", "These states are calculated without spin–orbit coupling, which would split Ir 5d and Pt 5d."], "values": {"filled_shells": {"Ir 5d": {"electrons_per_atom": 7.8, "centre_eV": -3.42, "lower_mark_eV": -6.5, "upper_mark_eV": -0.5}, "Pt 5d": {"electrons_per_atom": 8.9, "centre_eV": -3.61, "lower_mark_eV": -6.4, "upper_mark_eV": -0.7}}, "states_at_the_fermi_level_per_eV_per_atom": 1.53, "mean_states_per_eV_per_atom_in_ranges_from_the_fermi_level": {"−1.5 to 0 eV": 1.18, "−0.3 to 0 eV": 1.52, "0 to 0.3 eV": 1.42, "0 to 1.5 eV": 0.67}, "shares_at_the_fermi_level_percent": {"Pt 5d": 74, "Ir 5d": 22, "the rest": 4}, "states_at_the_fermi_level_per_eV_per_atom_of_its_element": {"Ir 5d": 2.04, "Pt 5d": 1.36}}, "structure": {"cell": {"a": 9.191, "b": 2.774, "c": 7.856, "beta": 115.17}, "sites": [["Ir", "2a", 0, 0, 0], ["Pt", "2c", 0, 0, 0.5], ["Pt", "4i", 0.3315, 0, 0.6715], ["Pt", "4i", 0.3374, 0, 0.163]], "relaxed_in": "r²SCAN", "starting_structure": "a calculated one from the Alexandria database"}, "ground_state": {"method": "r²SCAN", "program": "our DFT code", "energy_above_hull_meV_per_atom": 40, "magnetic_order": "none"}, "notes_on_the_results": {"notes": ["Within 1.5 eV of the Fermi level the density of states, per eV and atom and averaged over about 0.1 eV, is highest (1.56) at −0.10 eV. Within 1.5 eV of the Fermi level it is lowest (0.27) at +1.40 eV."]}, "run_times": {"this_property": ["Our DFT code, r²SCAN single point with density of states (6 atoms, 14×14×14 k-mesh, 25×25×25 k-mesh for the density of states): 3.5 min on 16 vCPUs (Intel Xeon)."]}}